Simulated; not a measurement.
{"formula": "MgZn2Te3", "space_group": "Cc", "property": "point defect", "of": {"defect": "Zn on Te's site", "site": ["Te", "4a", 0.3702, 0.2424, 0.6284]}, "method": {"name": "DD-RSH-CAM supercell at one k-point, with the atoms held where r²SCAN+rVV10 left them after a search in PBEsol, and corrected for its size", "program": "VASP 6.6.1, with our DFT code for the band gap and the permittivities, and pydefect 0.10.1 for the correction", "known_error": "This sort of defect wasn't checked systematically, but donors' levels deeper than 0.1 eV were 0.4 eV from measured ones on average, and anion vacancies' 0.2 eV."}, "notes": ["Charges from +2 to −4 were calculated, in a supercell of 48 atoms whose images lie 11.6 Å apart. There, at one mean-value k-point, away from Γ, VASP relaxed 23 defect structures with PBEsol, and then, with r²SCAN+rVV10, the best at each charge that the defect held. A relaxation stops, often at its first step in the second functional, once it is predicted to gain under 4 meV more in the first or 8 meV in the second, and that gain is counted. One that runs out of steps may have up to 50 meV left. The size correction (after Kumagai and Oba) uses a static permittivity of 9.2 to 9.3 by axis. Of three sites it is on the one that is lowest at a charge of −4, by 0.58 and 0.69 eV in PBEsol. Its other charges were started only there, and on another site its levels may differ.", "VASP then ran DD-RSH-CAM on seven of the defect's structures and on the perfect cell, with the atoms held. Those are the states that were stable in r²SCAN or might become so, and the hybrid hasn't tested any other charge. The valence-band top is the perfect cell's highest level, moved by r²SCAN's step from its k-point to the true top, and the gap of 3.1 eV is DD-RSH-CAM's by our DFT code. These values leave out spin–orbit coupling, which narrows the ground state's gap by 0.25 eV. DD-RSH-CAM's share of exact exchange falls from 100% at short range to 15% at long range, which is the inverse of the crystal's electronic permittivity, and is half way between at 0.4 Å.", "Only the nearest neighbours are listed, so longer bonds may be left out.", "The remaining notes are on the crystal's structure and ground state.", "The gap in r²SCAN+rVV10 is typically 20 to 30% too narrow, by our tests.", "With spin–orbit coupling a gap in r²SCAN+rVV10 is usually too narrow, so it needn't be nearer the real one than the gap without."], "caution": "Some of these results are doubtful; see the notes after them.", "values": {"host_band_gap_eV": 3.13, "stable_charges": [2, 1, 0, -1, -2], "transition_levels": [{"charges": "+2/+1", "above_valence_band_eV": 1.29, "below_conduction_band_eV": 1.83}, {"charges": "+1/0", "above_valence_band_eV": 1.33, "below_conduction_band_eV": 1.79}, {"charges": "0/-1", "above_valence_band_eV": 2.05, "below_conduction_band_eV": 1.08}, {"charges": "-1/-2", "above_valence_band_eV": 2.48, "below_conduction_band_eV": 0.65}]}, "structure": {"cell": {"a": 7.594, "b": 13.187, "c": 7.57, "beta": 109.24}, "sites": [["Mg", "4a", 0, 0.0854, 0], ["Zn", "4a", 0.0005, 0.2537, 0.4993], ["Zn", "4a", 0.0011, 0.417, -0.0005], ["Te", "4a", 0.3681, 0.4094, 0.1139], ["Te", "4a", 0.3702, 0.2424, 0.6284], ["Te", "4a", 0.3875, 0.082, 0.1295]], "relaxed_in": "r²SCAN+rVV10", "starting_structure": "a calculated one from the Alexandria database"}, "ground_state": {"method": "r²SCAN+rVV10", "program": "our DFT code", "energy_above_hull_meV_per_atom": 15, "magnetic_order": "none"}, "notes_on_the_results": {"notes": ["As the Fermi level rises through the gap, the defect's charge goes from +2 to +1, then 0, then −1, then −2. (+2/+1) lies 1.29 eV above the valence-band top and 1.83 eV below the conduction-band bottom. (+1/0) lies 1.33 eV above the valence-band top and 1.79 eV below the conduction-band bottom. (0/−1) lies 2.05 eV above the valence-band top and 1.08 eV below the conduction-band bottom. (−1/−2) lies 2.48 eV above the valence-band top and 0.65 eV below the conduction-band bottom.", "Counting from the valence-band top, the study from r²SCAN+rVV10's energies, in HSE06's gap of 2.6 eV, has (+2/+1) at 0.84 eV; (+1/0) at 0.95 eV; (0/−1) at 1.62 eV; (−1/−2) at 2.05 eV. That puts (+2/+1) 1.75 eV, (+1/0) 1.64 eV, (0/−1) 0.96 eV and (−1/−2) 0.54 eV below HSE06's conduction-band bottom.", "At a charge of −2, it has 3 Zn at 2.33 to 2.41 Å and 1 Mg at 2.61 Å, where Te had 3 Zn at 2.65 Å and 1 Mg at 2.78 Å, and lies 0.6 Å off the site, and one Mg atom has moved 0.8 Å towards the defect's site. At a charge of −1, with one unpaired electron and 68% of the atoms' spin on three Zn and one Te, it has 3 Zn at 2.41 to 2.46 Å and 1 Mg at 2.76 Å, where Te had 3 Zn at 2.65 Å and 1 Mg at 2.78 Å, and lies 0.5 Å off the site, and one Zn atom has moved 0.9 Å off its site. At a charge of 0, it has 3 Zn at 2.44 to 2.68 Å and 1 Mg at 2.85 Å, where Te had 3 Zn at 2.65 Å and 1 Mg at 2.78 Å, and lies 0.5 Å off the site, and one Zn atom has moved 0.8 Å off its site. At a charge of +1, with one unpaired electron and 57% of the atoms' spin on three Zn, it has 2 Zn at 2.48 to 2.59 Å and 1 Mg at 3.01 Å, where Te had 3 Zn at 2.65 Å and 1 Mg at 2.78 Å (of which 1 Zn is now 3.16 Å away), and lies 0.5 Å off the site. At a charge of +2, it has 2 Zn at 2.78 Å and 1 Mg at 3.00 Å, where Te had 3 Zn at 2.65 Å and 1 Mg at 2.78 Å (of which 1 Zn is now 4.35 Å away), and lies 1.1 Å off the site.", "The charge +1 is stable by only 0.02 eV, which is within this method's error, so it may not be stable at all."]}, "run_times": {"this_property": ["Our DFT code, r²SCAN DFPT permittivity and Born charges with their ground state (12 atoms, 36 k-points, 108-point k-mesh for the density and further k-points of its own for the field's response): 10 min on 4 vCPUs (Intel Xeon 6975P-C).", "Our DFT code, RPA@r²SCAN dielectric matrix at one q-point with its ground state (12 atoms, 1 k-point, 1,493 empty bands, 150 eV screening cutoff): 29 s on 16 vCPUs (AMD EPYC).", "Our DFT code, DD-RSH-CAM single point (12 atoms, 3×3×3 k-mesh): 1.9 min on 16 vCPUs (AMD EPYC).", "Our DFT code, DD-RSH-CAM's screened stand-in single point with band energies (12 atoms, 3×3×3 k-mesh, bands at 3 k-points): 2.5 min on 16 vCPUs (AMD EPYC).", "Our DFT code, r²SCAN single point, 2 runs (12 atoms): 14 s (3×3×3 k-mesh) and 23 s (5×5×5 k-mesh) on 4 vCPUs.", "Our DFT code, r²SCAN single point with band energies, 3 runs (12 atoms): from 13 s (3×3×3 k-mesh, bands at 5 k-points) to 76 s (4×4×4 k-mesh, bands at 4 k-points) on 4 vCPUs, summing to 1.9 min.", "Our DFT code, HSE06 single point with band energies (12 atoms, 3×3×3 k-mesh, bands at 3 k-points): 2.2 min on 16 vCPUs (AMD EPYC).", "Our DFT code, r²SCAN DFPT Γ-point phonons, permittivity and Born charges with their ground state (12 atoms, 36 k-points, 6×6×6 k-mesh for the density and further k-points of its own for the field's response): 9 s on one H100 GPU.", "pydefect, finite-size charge corrections, 36 runs: 2 to 3 s each on 4 vCPUs, summing to 80 s.", "Its runs, timed or not, include those on the perfect crystal, and the semilocal search for the defect's structures."]}}